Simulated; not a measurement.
{"material": "amorphous SiO₂/largely crystalline HfO₂ with an oxide layer of 75% B and 25% Hg", "family": "dipole layers between amorphous silica and largely crystalline hafnia", "design": {"dopant": "Hg", "codopant": "B", "share": 75}, "added_cations_1e14_per_cm2": {"B": 5.44, "Hg": 1.81}, "method": "Learned potentials made this structure. NEP89 quenched the two films, and PET-MAD relaxed them, and then, with every mass set to 25 u, melted the middle of the stack at 5000 K, held it at 3200 K for 4.5 ps, cooled it to 1400 K in 9 ps and then to 100 K, and relaxed it. r²SCAN at 500 eV (PAW, Γ point, dipole correction) then relaxed it for up to 12 steps, towards 0.12 eV/Å. Atoms tagged 0 stayed where the potentials put them, and those tagged 2 moved as one body. The undoped stacks' and crystalline oxides' values were calculated beforehand in the DFT code, with the same PAW files. A threshold shift is the vacuum step of a blank, which is the same stack with a layer of HfO₂, less this stack's.", "check_against_measurements": "This method missed its check: for six elements, differences between mean shifts were 0.32 V off, where 0.25 was allowed and predicting no change gives 0.44. That supports a large change's direction, and not its size. The other quantities are unchecked. No measured shift was compared for B. No measured shift was compared for Hg.", "limits": "There is no silicon channel, gate metal or fixed charge, and the layer was put at the interface by hand. The potentials have no explicit long-range electrostatics. PET-MAD's energies favour large dipoles more than r²SCAN's do, so it probably exaggerates differences between layers. The slab's free faces can set its gap. The melt's height is fixed by an assumed volume for each oxide, which the added thickness mostly repeats.", "note": "This is one small glass. Its step scatters from glass to glass by 0.6 to 1.2 V, depending on the layer, so only the mean of many is a prediction. A state's shares are as the DFT code divides it among the atoms, and another division would give other shares.", "zero_of_the_shifts": "The blank only adds HfO₂ to HfO₂, which should shift nothing, yet its vacuum step lies 0.26 ± 0.05 V from that of the stack with no layer, for an unknown cause. So the zero of these shifts is unsure by about that much, and those from the blank were mostly more negative than the measured ones.", "threshold_shift_of_all_cells_V": {"mean": -0.563, "standard_error": 0.1, "cells": 96, "mean_from_the_stack_with_no_layer": -0.303}, "r2SCAN": {"vacuum_step_hafnia_less_silica_eV": 0.406, "slab_gap_eV": 1.76, "highest_filled_state_shares": {"O": 0.96, "Si": 0.0, "Hf": 0.04, "B": 0.0, "Hg": 0.0}, "lowest_empty_state_shares": {"O": 0.48, "Si": 0.03, "Hf": 0.01, "B": 0.02, "Hg": 0.46}, "threshold_shift_V": -1.998, "largest_force_left_eV_per_angstrom": 0.085, "dopants": {"B": {"effective_coordination_number": 3.08, "oxygen_bond_angstrom": 1.388, "share_of_its_oxygens_on_Si": 0.11, "share_of_its_oxygens_on_Hf": 0.89}, "Hg": {"effective_coordination_number": 3.01, "oxygen_bond_angstrom": 2.182, "share_of_its_oxygens_on_Si": 0.17, "share_of_its_oxygens_on_Hf": 0.83}}, "Si_O_Si_bridges": 47, "oxygens_on_one_Si": 2, "O_O_bonds": 0}, "structure_from_the_learned_potentials": {"cell_angstrom": [10.5, 10.5, 29.0], "elements": "O O O Si O O Si O O Si Si Si O O Si Si O Si O Si O Si Si Si O O Si O Si O O O Si Si O O Si O O Si O O Si O O O O O O O O O O Si O Si Si O O Si O O O O O O O O Si O O O O O O O Hf Hf Hf Hf Hf Hf O Hf O Hf O O O O Hf O Hf O O O Hf O O Hf O O O O O O Hf Hf O O O O Hf Hf O O O O O O O O O O Hf O O O O O Hf Hf Hf Hf O Hf O Hf O O O O O Hf B O B O O B O B O O O O O B O O Hg B Hg", "tags": "1001000010000011101111011111001000101000010000101111001100011000011101012112222121111112122211222211221111112121212121112122212122112222121212211111111111111111111", "positions_angstrom": [[1.398, 10.25, 12.839], [1.394, 6.51, 7.557], [8.62, 4.161, 5.299], [0.45, 6.574, 11.138], [8.257, 10.079, 8.839], [5.277, 7.773, 5.771], [3.845, 8.242, 6.339], [9.301, 0.424, 6.738], [5.059, 8.347, 10.291], [4.896, 7.31, 9.05], [1.675, 0.043, 8.925], [8.517, 4.153, 8.427], [9.757, 8.275, 7.471], [2.667, 0.768, 7.888], [8.424, 9.999, 10.477], [7.019, 2.258, 11.178], [5.687, 2.363, 12.106], [6.628, 7.547, 6.625], [4.278, 5.955, 9.74], [2.685, 0.168, 11.957], [4.051, 2.219, 10.047], [7.47, 7.691, 12.419], [4.367, 3.67, 6.342], [4.658, 8.28, 11.872], [9.958, 10.05, 11.032], [9.881, 5.48, 11.723], [8.412, 4.947, 11.332], [8.365, 7.597, 13.744], [2.022, 5.938, 6.174], [6.277, 7.185, 8.192], [7.935, 8.558, 11.128], [3.202, 4.806, 6.208], [3.911, 0.792, 6.877], [8.727, 9.536, 7.389], [6.544, 2.604, 9.655], [3.847, 7.892, 7.943], [0.072, 9.41, 12.41], [3.892, 2.138, 5.919], [4.679, 3.568, 7.931], [0.535, 7.675, 8.277], [0.061, 2.708, 6.468], [8.033, 3.424, 11.76], [7.195, 4.681, 5.97], [7.486, 8.92, 6.557], [1.434, 8.998, 8.521], [0.747, 5.16, 5.457], [6.307, 3.53, 15.254], [3.81, 9.864, 6.096], [10.487, 7.091, 9.685], [7.642, 0.765, 11.149], [3.869, 6.885, 12.156], [3.138, 1.669, 12.379], [7.202, 4.192, 7.508], [10.064, 4.243, 6.119], [7.326, 6.029, 12.025], [3.457, 5.688, 11.134], [5.148, 2.332, 8.86], [7.341, 6.294, 5.908], [0.371, 0.977, 8.724], [4.162, 2.653, 11.606], [2.27, 0.072, 10.411], [2.702, 7.331, 5.585], [9.688, 4.899, 7.57], [8.979, 2.593, 8.544], [5.714, 4.137, 5.492], [1.857, 5.796, 10.976], [3.832, 4.238, 11.76], [8.243, 5.008, 9.748], [9.943, 1.676, 7.592], [0.511, 7.858, 12.129], [5.21, 1.019, 7.873], [3.858, 9.605, 12.279], [9.912, 0.828, 23.701], [9.86, 1.754, 20.25], [7.199, 1.327, 19.168], [1.163, 3.221, 21.685], [2.915, 4.638, 22.166], [1.163, 1.976, 23.273], [8.168, 7.22, 23.276], [9.884, 6.914, 17.139], [6.415, 4.639, 22.165], [6.276, 5.485, 18.222], [1.012, 2.27, 15.201], [7.95, 8.057, 19.546], [2.411, 0.602, 16.102], [0.882, 3.244, 19.522], [4.574, 6.969, 17.731], [8.174, 8.47, 21.693], [4.54, 4.47, 17.8], [1.164, 5.749, 21.885], [9.916, 9.884, 22.179], [1.166, 8.47, 21.692], [8.261, 3.036, 19.509], [6.481, 9.683, 20.079], [9.919, 8.517, 23.655], [2.914, 8.519, 23.649], [8.164, 1.973, 23.271], [2.912, 3.271, 23.641], [1.466, 9.282, 17.858], [4.559, 8.283, 19.558], [9.913, 3.269, 23.646], [4.663, 0.5, 21.882], [9.835, 7.495, 19.275], [7.17, 3.67, 17.428], [7.589, 9.641, 18.126], [6.228, 7.055, 19.708], [2.934, 0.194, 18.193], [2.83, 5.454, 18.353], [4.666, 5.753, 21.878], [6.786, 4.436, 19.863], [6.412, 3.27, 23.637], [2.545, 4.432, 19.994], [2.912, 9.887, 22.175], [6.278, 9.73, 16.426], [2.919, 6.076, 23.694], [1.522, 4.007, 17.664], [8.166, 0.497, 21.886], [9.843, 4.417, 20.066], [3.35, 2.699, 15.443], [1.276, 1.182, 19.131], [2.914, 0.83, 23.697], [2.962, 7.07, 19.717], [1.162, 0.498, 21.888], [4.661, 3.226, 21.682], [6.414, 9.888, 22.174], [4.7, 9.629, 18.061], [6.416, 6.076, 23.693], [2.94, 9.642, 20.021], [8.17, 3.221, 21.684], [8.167, 5.75, 21.882], [10.404, 3.487, 16.335], [4.837, 2.719, 16.721], [4.662, 1.976, 23.267], [4.667, 7.223, 23.272], [9.915, 6.074, 23.698], [9.916, 4.636, 22.17], [10.255, 9.918, 19.977], [1.166, 7.221, 23.277], [5.81, 1.05, 16.229], [6.417, 8.518, 23.646], [8.607, 3.004, 15.568], [4.665, 8.475, 21.69], [6.412, 0.83, 23.695], [1.231, 8.223, 19.483], [7.062, 0.026, 19.122], [9.774, 8.31, 15.68], [8.797, 8.756, 14.583], [9.617, 9.617, 13.687], [1.256, 6.691, 17.858], [2.269, 1.892, 15.541], [9.732, 2.881, 18.064], [0.118, 0.728, 19.776], [9.96, 5.37, 16.023], [7.726, 9.43, 15.178], [5.028, 8.305, 15.742], [3.842, 1.9, 18.181], [7.938, 6.743, 17.853], [5.113, 7.159, 16.42], [5.985, 8.185, 12.783], [5.901, 6.097, 16.077], [0.73, 9.897, 15.652], [7.436, 3.377, 16.066], [6.643, 5.332, 14.144]]}, "structure_after_r2SCAN": {"cell_angstrom": [10.5, 10.5, 29.0], "elements": "O O O Si O O Si O O Si Si Si O O Si Si O Si O Si O Si Si Si O O Si O Si O O O Si Si O O Si O O Si O O Si O O O O O O O O O O Si O Si Si O O Si O O O O O O O O Si O O O O O O O Hf Hf Hf Hf Hf Hf O Hf O Hf O O O O Hf O Hf O O O Hf O O Hf O O O O O O Hf Hf O O O O Hf Hf O O O O O O O O O O Hf O O O O O Hf Hf Hf Hf O Hf O Hf O O O O O Hf B O B O O B O B O O O O O B O O Hg B Hg", "tags": "1001000010000011101111011111001000101000010000101111001100011000011101012112222121111112122211222211221111112121212121112122212122112222121212211111111111111111111", "positions_angstrom": [[1.396, 10.223, 12.795], [1.394, 6.51, 7.557], [8.62, 4.161, 5.299], [0.466, 6.538, 11.124], [8.257, 10.079, 8.839], [5.277, 7.773, 5.771], [3.845, 8.242, 6.339], [9.301, 0.424, 6.738], [5.041, 8.366, 10.27], [4.896, 7.31, 9.05], [1.675, 0.043, 8.925], [8.517, 4.153, 8.427], [9.757, 8.275, 7.471], [2.667, 0.768, 7.888], [8.446, 9.985, 10.466], [7.03, 2.23, 11.176], [5.689, 2.315, 12.085], [6.628, 7.547, 6.625], [4.289, 5.952, 9.732], [2.688, 0.17, 11.947], [4.047, 2.236, 10.038], [7.476, 7.674, 12.358], [4.367, 3.67, 6.342], [4.654, 8.29, 11.857], [10.004, 9.993, 10.94], [9.89, 5.45, 11.702], [8.416, 4.931, 11.316], [8.379, 7.554, 13.669], [2.022, 5.938, 6.174], [6.277, 7.185, 8.192], [7.941, 8.538, 11.068], [3.202, 4.806, 6.208], [3.911, 0.792, 6.877], [8.727, 9.536, 7.389], [6.55, 2.577, 9.647], [3.847, 7.892, 7.943], [0.08, 9.379, 12.35], [3.892, 2.138, 5.919], [4.679, 3.568, 7.931], [0.535, 7.675, 8.277], [0.061, 2.708, 6.468], [8.039, 3.408, 11.726], [7.195, 4.681, 5.97], [7.486, 8.92, 6.557], [1.434, 8.998, 8.521], [0.747, 5.16, 5.457], [6.282, 3.567, 15.08], [3.81, 9.864, 6.096], [10.497, 7.063, 9.672], [7.682, 0.75, 11.15], [3.845, 6.907, 12.125], [3.122, 1.676, 12.356], [7.202, 4.192, 7.508], [10.064, 4.243, 6.119], [7.329, 6.023, 11.953], [3.467, 5.68, 11.128], [5.148, 2.332, 8.86], [7.341, 6.294, 5.908], [0.371, 0.977, 8.724], [4.17, 2.65, 11.605], [2.296, 0.067, 10.393], [2.702, 7.331, 5.585], [9.688, 4.899, 7.57], [8.979, 2.593, 8.544], [5.714, 4.137, 5.492], [1.867, 5.752, 10.947], [3.874, 4.242, 11.756], [8.244, 5.011, 9.733], [9.943, 1.676, 7.592], [0.546, 7.827, 12.101], [5.21, 1.019, 7.873], [3.883, 9.629, 12.265], [9.879, 0.797, 23.53], [9.824, 1.736, 20.08], [7.155, 1.31, 19.003], [1.13, 3.19, 21.515], [2.882, 4.608, 21.996], [1.13, 1.945, 23.102], [8.135, 7.19, 23.106], [9.851, 6.905, 16.996], [6.382, 4.609, 21.995], [6.257, 5.479, 18.088], [0.994, 2.294, 15.03], [7.916, 8.041, 19.398], [2.385, 0.628, 15.955], [0.853, 3.232, 19.352], [4.54, 7.01, 17.579], [8.141, 8.439, 21.523], [4.509, 4.5, 17.611], [1.131, 5.718, 21.715], [9.882, 9.854, 22.008], [1.133, 8.44, 21.522], [8.231, 3.008, 19.346], [6.458, 9.663, 19.913], [9.885, 8.486, 23.485], [2.881, 8.488, 23.478], [8.131, 1.943, 23.1], [2.879, 3.24, 23.471], [1.505, 9.274, 17.705], [4.535, 8.274, 19.4], [9.88, 3.239, 23.476], [4.63, 0.47, 21.712], [9.805, 7.499, 19.104], [7.136, 3.661, 17.257], [7.555, 9.63, 17.957], [6.199, 7.036, 19.561], [2.933, 0.215, 18.062], [2.791, 5.446, 18.195], [4.633, 5.722, 21.707], [6.75, 4.408, 19.697], [6.378, 3.239, 23.466], [2.516, 4.414, 19.816], [2.879, 9.856, 22.005], [6.23, 9.769, 16.285], [2.886, 6.045, 23.524], [1.477, 4.023, 17.483], [8.133, 0.466, 21.716], [9.812, 4.397, 19.881], [3.343, 2.702, 15.246], [1.258, 1.176, 18.975], [2.88, 0.8, 23.527], [2.936, 7.06, 19.559], [1.129, 0.468, 21.718], [4.628, 3.196, 21.512], [6.38, 9.857, 22.004], [4.708, 9.665, 17.918], [6.382, 6.046, 23.523], [2.924, 9.635, 19.856], [8.137, 3.19, 21.514], [8.133, 5.719, 21.712], [10.365, 3.49, 16.174], [4.811, 2.748, 16.551], [4.629, 1.946, 23.096], [4.634, 7.192, 23.102], [9.882, 6.044, 23.528], [9.882, 4.605, 22.0], [10.244, 9.905, 19.8], [1.133, 7.191, 23.107], [5.81, 1.093, 16.05], [6.384, 8.488, 23.476], [8.575, 2.992, 15.392], [4.632, 8.444, 21.52], [6.378, 0.799, 23.525], [1.209, 8.211, 19.327], [7.027, 0.008, 18.954], [9.778, 8.347, 15.553], [8.779, 8.76, 14.484], [9.538, 9.61, 13.535], [1.217, 6.694, 17.701], [2.249, 1.913, 15.37], [9.706, 2.842, 17.884], [0.094, 0.718, 19.614], [9.901, 5.376, 15.864], [7.688, 9.403, 15.056], [4.974, 8.34, 15.583], [3.814, 1.934, 18.0], [7.913, 6.723, 17.701], [5.074, 7.204, 16.281], [5.997, 8.169, 12.728], [5.871, 6.14, 15.952], [0.705, 9.911, 15.614], [7.406, 3.37, 15.894], [6.691, 5.434, 14.108]]}, "run_times": ["melt and quench of 2 cells with the learned potential PET-MAD, 64 runs (163 atoms): 2,008 to 6,392 s each on 4 vCPUs (AMD EPYC, Intel Xeon).", "r²SCAN relaxation, 120 runs (163 atoms): 135 to 1,587 s each on 16 vCPUs (AMD EPYC, Intel Xeon).", "HSE06 single point, 3 runs (163 atoms): 745 to 1,022 s each on 16 vCPUs (Intel Xeon)."]}